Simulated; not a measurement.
{"formula": "Fr4CmO4", "space_group": "C2/m", "property": "relaxed structure and formation energy", "method": {"name": "r²SCAN+rVV10", "program": "dft", "known_error": "On compounds of Pa to Cm in our tests, with or without rVV10, it missed over 50 measured formation enthalpies by 0.07 to 0.08 eV per atom and 147 volumes by 2.2% on average."}, "notes": ["DFT took every step of the relaxation. No distortion of lower symmetry was looked for, except any that an order of spins or orbitals brings, so the crystal may be unstable against one.", "The values with spin–orbit coupling rest on a further run, with no atom moved and the spins started along c. All the others leave it out. With Pa to Cm we haven't tested the coupling's effect on the formation energy against measurement, and it can differ much between functionals and between programs.", "The hull is built from a list of measured and predicted phases of these elements, in the same method. Most of those were relaxed by a learned potential and then loosely by DFT, which in a few left the potential's cell as it was.", "The density takes Cm's mass number as 247.", "A label such as Fr1 counts that element's sites, in the structure's order.", "Our list of phases has no other structure of this formula, so none was compared.", "Nearly all the compounds of Cm and Fr from which the hull is built are copies of like elements' compounds, so a missing competing phase is likelier than usual.", "Francium and curium have no stable isotopes, so this crystal is radioactive.", "Its gap is called direct or indirect in the zone of the magnetic cell, which is twice as large as the crystal's primitive cell and folds its bands.", "r²SCAN+rVV10 can choose the wrong magnetic order, or give one to a crystal that really has none."], "caution": "Some of these results are doubtful; see the notes after them.", "values": {"formation_energy_eV_per_atom": -1.844, "energy_above_hull_meV_per_atom": 0, "band_gap_eV": 0.72, "gap_is_direct": false, "least_direct_gap_eV": 0.81, "density_g_per_cm3": 8.6, "volume_Å3_per_atom": 25.83, "magnetic_order": "antiferromagnetic", "kind_of_order_is_decided_in_this_method": true, "net_moment_μB_per_formula_unit": 0.0, "formation_energy_with_spin_orbit_eV_per_atom": -1.877, "band_gap_with_spin_orbit_eV": 0.7, "dimensions_of_bonding": 3, "is_polar": false, "nearest_neighbours_Å": {"Cm–O": 2.09, "Fr–O": 2.77}, "neighbours": {"Fr1": "5 O (1 at 2.80, 2 at 2.99 and 2 at 3.38 Å)", "Fr2": "4 O (1 at 2.77, 2 at 2.81 and 1 at 3.74 Å) [FrO₄, all to one side, with angles of 70, 86, 102 and 169°; 1 more O at 4.46 Å]", "Cm": "6 O (2 at 2.09 and 4 at 2.44 Å, the nearest two 180° apart) [CmO₆ octahedron, uneven bonds, angles 77 to 103°]", "O1": "1 Cm at 2.09 Å and 5 Fr (2 at 2.81, 2 at 2.99 and 1 at 3.74 Å)", "O2": "2 Cm at 2.44 Å (103° apart) and 4 Fr (1 at 2.77, 1 at 2.80 and 2 at 3.38 Å)"}, "shortest_distances_of_other_pairs_Å": {"Fr–Fr": 3.82, "Cm–Cm": 3.82, "Fr–Cm": 3.89}, "lowest_mixture_of_other_formulas": [{"formula": "Fr2CmO3", "space_group": "Cmc2_1", "share_of_atoms": 0.667, "formation_energy_eV_per_atom": -2.165, "structure_is_by_analogy": true}, {"formula": "Fr2O", "space_group": "R-3m", "share_of_atoms": 0.333, "formation_energy_eV_per_atom": -1.147, "structure_is_by_analogy": true}], "energy_above_that_mixture_meV_per_atom": -19}, "structure": {"cell": {"a": 14.033, "b": 3.825, "c": 10.273, "beta": 122.53}, "sites": [["Fr", "4i", 0.2069, 0, 0.8081], ["Fr", "4i", 0.4065, 0, 0.6194], ["Cm", "2a", 0, 0, 0], ["O", "4i", 0.1434, 0, 0.2249], ["O", "4i", 0.4273, 0, 0.0682]], "relaxed_in": "r²SCAN+rVV10", "before_relaxation": {"source": "a guess, made by putting other elements into another crystal's structure, with its cell estimated from like compounds, by learned potentials and a fit to DFT's volumes", "space_group": "C2/m", "cell": {"a": 14.007, "b": 3.8, "c": 10.622, "beta": 120.23}, "sites": [["Fr", "4i", 0.2082, 0, 0.8151], ["Fr", "4i", 0.4032, 0, 0.6297], ["Cm", "2a", 0, 0, 0], ["O", "4i", 0.1479, 0, 0.2234], ["O", "4i", 0.4286, 0, 0.0672]]}}, "notes_on_the_results": {"notes": ["Through its 6 O, Cm shares edges with 2 Cm. That count leaves out Fr.", "The strongest bonds, judged by their lengths, form a three-dimensional network, which would be layers without the Fr–O bonds of 3.74 Å or more.", "The formation energy is relative to bcc Fr (a calculated form, as the solid has never been made), antiferromagnetic distorted double hcp Cm and O₂ molecules.", "The relaxed crystal is itself among the listed phases, one built by analogy with a form of Cs₄CeO₄.", "Spin–orbit coupling changes the gap by at most a third, and on average narrows the direct gaps by under a third of the least one, so the bands are taken not to be inverted by it.", "At its size, the gap in r²SCAN+rVV10 is typically 20 to 40% too narrow, by our tests, and can be under half the real one."]}, "run_times": {"relaxation_and_ground_state": ["r²SCAN+rVV10 single point, 2 runs (9 atoms, spin-polarised): 61 s (80 k-points, light settings) and 85 s (48 k-points) on 4 vCPUs (Intel Xeon).", "r²SCAN+rVV10 single point, 8 runs (spin-polarised): from 12 s (18 atoms, 40 k-points, light settings) to 62 s (18 atoms, 90 k-points) on 16 vCPUs, summing to 4.1 min.", "r²SCAN+rVV10 relaxation (9 atoms, 160 k-points, spin-polarised, 9 steps): 4.0 min on 16 vCPUs (Intel Xeon).", "r²SCAN+rVV10 single point with band energies, 4 runs (18 atoms, spin-polarised): from 36 s (90 k-points, bands at 15 k-points) to 91 s (90 k-points, bands at 59 k-points) on 16 vCPUs, summing to 4.0 min.", "r²SCAN+rVV10+SOC single point with band energies, 2 runs (18 atoms, 30 k-points): 3.6 min (bands at 15 k-points) and 59 min (with a search for the band edges over many further k-points) on 16 vCPUs.", "Together these used 20 vCPU-hours."]}}